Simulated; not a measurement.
{"formula": "LaRuGeF", "space_group": "P4/nmm", "property": "Bader charges", "method": {"name": "r²SCAN, with Bader's analysis of the density", "program": "our DFT code", "known_error": "In our tests on over 100 crystals, our DFT code's and VASP's mean charges of an element differed by 0.01 e in the median, and by about 0.3 e at most, in perchlorates, where our DFT code's match a calculation with all the electrons."}, "notes": ["A Bader charge is not an oxidation state: in a salt it's usually smaller, and in an alloy it also counts how the atoms share the space.", "Our own script averages the atoms' charges, and gives any maximum of the density on a bond between two like atoms of a non-metal or metalloid to those atoms.", "Electrons between the atoms, as in an electride, count as an atom's unless the density has a maximum there."], "structure": {"origin_choice": 2, "cell": {"a": 4.28, "c": 7.932}, "sites": [["La", "2c", 0.25, 0.25, 0.3135], ["Ru", "2a", 0.75, 0.25, 0], ["Ge", "2c", 0.25, 0.25, 0.8527], ["F", "2b", 0.75, 0.25, 0.5]], "relaxed_in": "r²SCAN", "starting_structure": "a calculated one from the Alexandria database"}, "values": {"mean_charges_e": {"La": 1.9, "Ru": -0.64, "Ge": -0.4, "F": -0.86}, "mean_basin_volumes_Å3": {"La": 20.2, "Ru": 18.7, "Ge": 20.4, "F": 13.3}}, "ground_state": {"method": "r²SCAN", "program": "our DFT code", "energy_above_hull_meV_per_atom": 28, "magnetic_order": "none"}, "run_times": {"this_property": ["Our DFT code, r²SCAN single point with Bader charges (8 atoms, 576 k-points): 27 s on 4 vCPUs (AMD EPYC)."]}}